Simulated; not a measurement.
{"formula": "ZnCr2S4", "space_group": "Fd-3m", "property": "the optical frequencies, with the atoms that move in each", "method": {"name": "lattice dynamics at Γ, starting from the crystal as relaxed in vdW-DF2", "program": "VASP 6.6.1", "run_in": "vdW-DF2", "as_run": ["VASP calculated the vibrations at Γ from displacements in vdW-DF2, for the relaxed crystal, in its magnetic order and averaged over that order's domains."], "in_general": "The harmonic frequencies at the zone centre of the primitive cell are calculated in the ground state's own method and magnetic order, for a metal or an insulator. They leave out the longitudinal shift, anharmonicity and the rest of the zone, so they can't show that a crystal is stable. Against 15 or more crystals' measurements, r²SCAN's and HSE06's highest frequency was typically 2 or 3% off, more if soft. Our DFT code gives the force constants, or VASP the forces on displaced atoms, from which our own scripts take them. The scripts impose the crystal's symmetry and the acoustic sum rule, and find the modes."}, "notes": ["VASP calculated the vibrations at Γ from displacements in vdW-DF2, for the relaxed crystal, in its magnetic order and averaged over that order's domains."], "values": {"lowest_optical_vibration_at_Γ_in_cm⁻¹": 113, "highest_vibration_at_Γ_without_the_longitudinal_shift_in_cm⁻¹": 353}, "structure": {"origin_choice": 2, "cell": {"a": 10.275}, "sites": [["Zn", "8a", 0.125, 0.125, 0.125], ["Cr", "16d", 0.5, 0.5, 0.5], ["S", "32e", 0.2602, 0.2602, 0.2602]], "relaxed_in": "vdW-DF2", "starting_structure": "a measured one from the Crystallography Open Database"}, "notes_on_the_results": {"notes": ["Optical vibrations at Γ in cm⁻¹, each with the element that has the largest share of its kinetic energy: 113 (×3, 54% Zn), 120 (×3, 89% Zn), 132 (×3, 62% Cr), 185 (×2, 88% Cr), 219 (×3, 100% S), 222 (×3, 52% Cr), 233 (×2, 100% S), 263 (×3, 93% S), 265 (85% Cr), 267 (×3, 62% S), 279 (×2, 88% S), 290 (×3, 50% Cr), 312 (×3, 96% S), 333 (×3, 62% S), 344 (85% S), 353 (100% S). In a polar crystal these are the transverse frequencies.", "Each element's frequency in cm⁻¹, if one of its atoms moved in every primitive cell, all in step, with the other atoms held, as a root mean square over sites and directions: Zn 143, Cr 224 and S 262. The root mean square of all the frequencies at Γ, with the three acoustic ones as zero, is 238 cm⁻¹."]}, "run_times": {"this_calculation": ["VASP, vdW-DF2 forces in one displaced cell for Γ phonons, 16 runs (28 atoms, 75 k-points, spin-polarised): 16 to 54 min each on 16 vCPUs, summing to 7.5 h."]}}